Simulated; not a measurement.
{"formula": "CsCr3S5", "space_group": "C2/m", "property": "electric field gradients and quadrupole couplings", "method": {"name": "r²SCAN", "program": "dft", "known_error": "In our tests on 74 crystals, none a known magnet or with a U, 83 quadrupole couplings lay typically 10% from the measured ones, but small ones can be far off, and in four salts with nearly degenerate d orbitals Fe's Mössbauer splittings were mostly 1.6 to 3 times too large."}, "notes": ["The gradients are for atoms at rest. Vzz is the tensor's principal value of largest size. A coupling is the size of eQVzz/h, for the isotope's tabulated quadrupole moment Q (Stone, IAEA, INDC(NDS)-0833, 2021). A site's number counts its element's sites in the structure's order.", "The gradients are those of the magnetic state, whose order, uneven filling of the orbitals or slight distortion can give a site a gradient or an asymmetry that the structure's symmetry forbids. Where it makes a site's atoms differ, the largest is given. An NQR line leaves out the hyperfine field of that order, which would split it.", "The remaining notes are on the crystal's structure and ground state.", "r²SCAN can choose the wrong magnetic order, or give one to a crystal that really has none."], "caution": "The crystal's structure or ground state is in some doubt; see the notes after the results.", "structure": {"cell": {"a": 19.909, "b": 3.558, "c": 12.259, "beta": 122.92}, "sites": [["Cs", "4i", 0.2465, 0, 0.3405], ["Cr", "2a", 0, 0, 0], ["Cr", "2c", 0, 0, 0.5], ["Cr", "4i", 0.336, 0, 0.1098], ["Cr", "4i", 0.4902, 0, 0.7369], ["S", "4i", 0.0783, 0, 0.8988], ["S", "4i", 0.0841, 0, 0.4098], ["S", "4i", 0.2409, 0, 0.8841], ["S", "4i", 0.4241, 0, 0.8496], ["S", "4i", 0.4256, 0, 0.349]], "relaxed_in": "r²SCAN", "starting_structure": "a calculated one from the Open Quantum Materials Database"}, "values": {"sites": {"Cs": {"Vzz_1e21_V_per_m2": -12.1, "asymmetry": 0.47, "isotope": "133Cs", "quadrupole_coupling_size_MHz": 1.01, "highest_NQR_line_MHz": 0.211}, "Cr1": {"Vzz_1e21_V_per_m2": 4.62, "asymmetry": 0.3, "isotope": "53Cr", "quadrupole_coupling_size_MHz": 16.8, "highest_NQR_line_MHz": 8.5}, "Cr2": {"Vzz_1e21_V_per_m2": 0.87, "asymmetry": 0.52, "isotope": "53Cr", "quadrupole_coupling_size_MHz": 3.15, "highest_NQR_line_MHz": 1.65}, "Cr3": {"Vzz_1e21_V_per_m2": -1.23, "asymmetry": 0.28, "isotope": "53Cr", "quadrupole_coupling_size_MHz": 4.45, "highest_NQR_line_MHz": 2.26}, "Cr4": {"Vzz_1e21_V_per_m2": -3.03, "asymmetry": 0.03, "isotope": "53Cr", "quadrupole_coupling_size_MHz": 11.0, "highest_NQR_line_MHz": 5.5}, "S1": {"Vzz_1e21_V_per_m2": -3.57, "asymmetry": 0.27, "Vzz_axis": "at 70° to its shortest bond (to Cr)", "isotope": "33S", "quadrupole_coupling_size_MHz": 6.0, "highest_NQR_line_MHz": 3.03}, "S2": {"Vzz_1e21_V_per_m2": -2.74, "asymmetry": 0.68, "Vzz_axis": "at 59° to its shortest bond (to Cr)", "isotope": "33S", "quadrupole_coupling_size_MHz": 4.6, "highest_NQR_line_MHz": 2.47}, "S3": {"Vzz_1e21_V_per_m2": -3.24, "asymmetry": 0.38, "Vzz_axis": "at 57° to its shortest bond (to Cr)", "isotope": "33S", "quadrupole_coupling_size_MHz": 5.44, "highest_NQR_line_MHz": 2.78}, "S4": {"Vzz_1e21_V_per_m2": -2.98, "asymmetry": 0.38, "Vzz_axis": "at 63° to its shortest bond (to Cr)", "isotope": "33S", "quadrupole_coupling_size_MHz": 5.01, "highest_NQR_line_MHz": 2.56}, "S5": {"Vzz_1e21_V_per_m2": 3.53, "asymmetry": 0.61, "Vzz_axis": "towards a neighbouring Cr", "isotope": "33S", "quadrupole_coupling_size_MHz": 5.93, "highest_NQR_line_MHz": 3.14}}}, "ground_state": {"method": "r²SCAN", "program": "dft", "energy_above_hull_meV_per_atom": 0, "magnetic_order": "ferrimagnetic"}, "notes_on_the_results": {"notes": ["By Löwdin's projections, S1's p orbital along the axis of Vzz holds 1.64 electrons, and the two across it 1.56 each on average; S3's p orbital along the axis of Vzz holds 1.57 electrons, and the two across it 1.52 each on average; S5's p orbital along the axis of Vzz holds 1.54 electrons, and the two across it 1.60 each on average. These counts move charge from anions to cations, so they compare only between sites with like neighbours, and to about 0.03 electron. In our tests an imbalance of under 0.2 electron followed the gradient poorly.", "The remaining notes are on the crystal's structure and ground state.", "Without a U, the gap in r²SCAN of a compound with moments on an open d shell can be several times too narrow."]}, "run_times": {"this_property": ["r²SCAN single point with electric field gradients (18 atoms, 135 k-points, spin-polarised): 38 s on 16 vCPUs (Intel Xeon).", "r²SCAN single point (18 atoms, 135 k-points, spin-polarised): 51 s on 16 vCPUs (Intel Xeon).", "Together these used 24 vCPU-minutes."]}}